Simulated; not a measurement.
{"formula": "PrAu3Al7", "space_group": "R-3c", "property": "electric field gradients and quadrupole couplings", "method": {"name": "r²SCAN", "program": "our DFT code", "known_error": "These runs use's own PAW data, which differ from the ground state's."}, "notes": ["The gradients are for atoms at rest. Vzz is the tensor's principal value of largest size. A coupling is the size of eQVzz/h, for the isotope's tabulated quadrupole moment Q (Stone, IAEA, INDC(NDS)-0833, 2021). A site's number counts its element's sites in the structure's order.", "Spin–orbit coupling is left out, which can move the gradients at and beside Au. In our tests it moved some heavy elements' by next to nothing, and Bi's in Bi₂Se₃ by over half.", "In our tests on five metals of lanthanides with 4f in the core, each relaxed in both codes, our DFT code's and VASP's gradients at atoms other than the lanthanide and Pt differed by up to a quarter, and small ones and their asymmetries by more.", "Any hyperfine field from the 4f moments of Pr is left out.", "The remaining notes are on the crystal's structure and ground state.", "Pr is calculated as trivalent, with its 4f electrons held in the core, so their moment and levels are left out. Its PAW file is pslibrary's, regenerated with an added f projector that was set by agreement with VASP.", "The ground state's values with spin–orbit coupling are our DFT code's without it, plus the changes that VASP finds in r²SCAN, since our DFT code can't add it with our PAW files that hold 4f electrons in the core."], "caution": "Some of these results are doubtful; see the notes after them.", "values": {"sites": {"Pr": {"Vzz_1e21_V_per_m2": null}, "Au": {"Vzz_1e21_V_per_m2": -6.5, "asymmetry": 0.78, "Vzz_axis": "at 23° to its shortest bond (to Al)", "isotope": "197Au", "quadrupole_coupling_size_MHz": 85.9, "highest_NQR_line_MHz": 47.1}, "Al1": {"Vzz_1e21_V_per_m2": -0.48, "asymmetry": 0.0, "isotope": "27Al", "quadrupole_coupling_size_MHz": 1.72, "highest_NQR_line_MHz": 0.515}, "Al2": {"Vzz_1e21_V_per_m2": 2.2, "asymmetry": 0.69, "isotope": "27Al", "quadrupole_coupling_size_MHz": 7.8, "highest_NQR_line_MHz": 2.17}}}, "structure": {"cell": {"a": 8.126, "c": 21.129}, "sites": [["Pr", "6b", 0, 0, 0], ["Au", "18e", 0.3218, 0, 0.25], ["Al", "6a", 0, 0, 0.25], ["Al", "36f", 0.0098, 0.2038, 0.1371]], "relaxed_in": "r²SCAN", "starting_structure": "a measured one from the Crystallography Open Database"}, "ground_state": {"method": "r²SCAN", "program": "our DFT code", "energy_above_hull_meV_per_atom": 19, "magnetic_order_without_4f_moments": "none"}, "notes_on_the_results": {"notes": ["In 10²¹ V/m², Vzz comes out as +2.77 (asymmetry 0.00) at Pr. That isn't given as a value, since the 4f electrons are frozen as a round shell, which leaves out their own gradient.", "At Au, a coarser mesh of k-points changes the gradient by 7%.", "By Löwdin's projections in our DFT code, Au's d orbitals hold 9.49 electrons, and dxy + dx²−y² − (dxz + dyz)/2 − dz² is 0.00, with z along the axis of Vzz. These counts move charge from anions to cations, so they compare only between sites with like neighbours, and to about 0.03 electron. A positive imbalance makes Vzz more positive, but uneven p orbitals, which aren't counted, often outweigh it.", "The gradient at Au is less sure than the known error says. Those of linear gold(I) were 11 to 38% too small, and those of square-planar gold(III) up to 1.9 mm/s off, most of all where the measured one is near zero.", "At Al1 and Al2, a coarser mesh of k-points may change the gradient by up to a quarter, or by 0.04 × 10²¹ V/m² where it is small."]}, "run_times": {"this_property": ["Our DFT code, r²SCAN single point with electric field gradients (22 atoms, 8×8×8 k-mesh): 2.2 min on 4 vCPUs (Intel Xeon).", "Our DFT code, r²SCAN single point with electric field gradients on a coarser k-mesh as a check (22 atoms, 6×6×6 k-mesh): 61 s on 4 vCPUs (Intel Xeon).", "Our DFT code, r²SCAN single point (22 atoms, 6×6×6 k-mesh): 21 s on 16 vCPUs (AMD EPYC).", "Together these used 18 vCPU-minutes."]}}